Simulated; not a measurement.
{"formula": "CaIn5Bi2", "space_group": "Pbam", "property": "orbital make-up of the electronic states", "method": {"name": "r²SCAN+rVV10, with Löwdin's projections of the states", "program": "our DFT code", "known_error": "In our tests on 61 crystals, our DFT code and VASP agreed within 0.05 eV on a centre and 1 point on a share nine times in ten, but another choice of orbitals often changes a share by 10 to 60% of itself, and typically moves a centre by 0.1 eV, or by 0.3 for an early metal's d and 0.7 for a metal's p."}, "notes": ["Our DFT code projects the states on free atoms' orbitals, made orthogonal by Löwdin's method, and our own script averages over energy, so counts and shares are approximate.", "A shell's centre is the mean energy of the middle 80% of its filled states, over all its element's atoms, and its marks are the means around their 10% and 90% points. Its count includes its share of the bonds, so a formally empty shell has one too.", "Energies are from the Fermi level, and states are counted down to −17 eV. A shell may have gaps between its marks, so its centre is a mean and needn't be a level. Weight in a distant band can pull a mark far out, and the centre too.", "Densities of states are of both spins, and are converged to about 5%, except beside narrow peaks and in dips. Those at the Fermi level are averaged over about 0.1 eV, so beside a steep edge they take in its tail.", "The rest of the states lies in shells that aren't named, such as most elements' outer s, or in no orbital, as between the atoms. Most metals' empty p shells aren't projected on, so their neighbours' counts and shares take in part of that weight.", "The empty d shell of Ca is projected on for the shares, and not for the counts.", "The d shell of Ca is wide enough to take in part of the neighbours' states, so its weight at the Fermi level can be too high.", "These states are calculated without spin–orbit coupling, which would split Bi 6p and In 5p."], "values": {"filled_shells": {"In 5s": {"electrons_per_atom": 1.4, "centre_eV": -4.69, "lower_mark_eV": -7.6, "upper_mark_eV": -1.0}, "In 5p": {"electrons_per_atom": 1.8, "centre_eV": null, "lower_mark_eV": null, "upper_mark_eV": -0.7}, "Bi 6s": {"electrons_per_atom": 1.8, "centre_eV": -10.76, "lower_mark_eV": -11.9, "upper_mark_eV": -4.8}, "Bi 6p": {"electrons_per_atom": 3.3, "centre_eV": -2.76, "lower_mark_eV": -6.4, "upper_mark_eV": -0.7}}, "states_at_the_fermi_level_per_eV_per_atom": 0.33, "mean_states_per_eV_per_atom_in_ranges_from_the_fermi_level": {"−1.5 to 0 eV": 0.45, "−0.3 to 0 eV": 0.35, "0 to 0.3 eV": 0.41, "0 to 1.5 eV": 0.5}, "shares_at_the_fermi_level_percent": {"In 5p": 40, "Bi 6p": 27, "In 5s": 17, "Ca 3d": 10, "Bi 6s": 3, "the rest": 4}, "states_at_the_fermi_level_per_eV_per_atom_of_its_element": {"Ca 3d": 0.26, "In 5s": 0.091, "In 5p": 0.22, "Bi 6s": 0.036, "Bi 6p": 0.36}}, "structure": {"cell": {"a": 7.046, "b": 14.227, "c": 4.421}, "sites": [["Ca", "2a", 0, 0, 0], ["In", "2c", 0, 0.5, 0], ["In", "4g", -0.0343, 0.2396, 0], ["In", "4h", 0.2173, 0.3732, 0.5], ["Bi", "4h", 0.2488, 0.6317, 0.5]], "relaxed_in": "r²SCAN+rVV10", "starting_structure": "a calculated one from the Alexandria database"}, "ground_state": {"method": "r²SCAN+rVV10", "program": "our DFT code", "energy_above_hull_meV_per_atom": 64, "magnetic_order": "none"}, "notes_on_the_results": {"notes": ["Part of In 5p lies far down, among the s bands, which pull its lower mark down to −9.4 eV, and can pull its centre too, which comes out at −3.49 eV, so neither is given as a value.", "Within 1.5 eV of the Fermi level the density of states, per eV and atom and averaged over about 0.1 eV, is highest (0.63) at the upper end of that range. Within 1.5 eV of the Fermi level it is lowest (0.30) at −0.05 eV."]}, "run_times": {"this_property": ["Our DFT code, r²SCAN+rVV10 single point with density of states, 2 runs (16 atoms, 120 k-points, 750-point k-mesh for the density of states): 48 to 62 s each on 16 vCPUs (AMD EPYC).", "Of these, the runs added for the analysis of the shells (methods run: r²SCAN+rVV10) used 13 vCPU-minutes.", "Of these, the runs added for the analysis of the Fermi level (methods run: r²SCAN+rVV10) used 17 vCPU-minutes.", "A calculation may also rest on runs that weren't added for it."]}}